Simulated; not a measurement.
{"material": "amorphous SiO₂/largely crystalline HfO₂ with an oxide layer of 75% Tb and 25% Y", "family": "dipole layers between amorphous silica and largely crystalline hafnia", "design": {"dopant": "Tb", "codopant": "Y", "share": 25}, "added_cations_1e14_per_cm2": {"Tb": 5.44, "Y": 1.81}, "method": "Learned potentials made this structure. NEP89 quenched the two films, and PET-MAD relaxed them, and then, with every mass set to 25 u, melted the middle of the stack at 5000 K, held it at 3200 K for 4.5 ps, cooled it to 1400 K in 9 ps and then to 100 K, and relaxed it. r²SCAN in our DFT code at 500 eV (PAW, Γ point, dipole correction) then relaxed it for up to 12 steps, towards 0.12 eV/Å. Atoms tagged 0 stayed where the potentials put them, and those tagged 2 moved as one body. The undoped stacks' and crystalline oxides' values were calculated beforehand in our DFT code, with the same PAW files. A threshold shift is the vacuum step of a blank, which is the same stack with a layer of HfO₂, less this stack's. The learned potential is poor for open 4f shells, so it melted Y in place of Tb, and only the DFT relaxation tells the two apart. There Tb is trivalent, with its 4f electrons held in the core, so their levels are left out of the gap.", "check_against_measurements": "This method missed its check: for six elements, differences between mean shifts were 0.32 V off, where 0.25 was allowed and predicting no change gives 0.44. That supports a large change's direction, and not its size. The other quantities are unchecked. No measured shift was compared for Tb. Measured with Y alone, in other stacks: −0.14 V for 0.1 nm of its oxide, and −0.22 V for 0.7 nm (Zheng et al., IEEE Transactions on Electron Devices, 2022).", "limits": "There is no silicon channel, gate metal or fixed charge, and the layer was put at the interface by hand. The potentials have no explicit long-range electrostatics. PET-MAD's energies favour large dipoles more than r²SCAN's do, so it probably exaggerates differences between layers. The slab's free faces can set its gap. The melt's height is fixed by an assumed volume for each oxide, which the added thickness mostly repeats.", "note": "This is one small glass. Its step scatters from glass to glass by 0.6 to 1.2 V, depending on the layer, so only the mean of many is a prediction. A state's shares are as our DFT code divides it among the atoms, and another division would give other shares.", "caution": "Some of these results are doubtful; see the notes after them.", "zero_of_the_shifts": "The blank only adds HfO₂ to HfO₂, which should shift nothing, yet its vacuum step lies 0.26 ± 0.05 V from that of the stack with no layer, for an unknown cause. So the zero of these shifts is unsure by about that much, and those from the blank were mostly more negative than the measured ones.", "threshold_shift_of_all_cells_V": {"mean": -0.45, "standard_error": 0.07, "cells": 126, "mean_from_the_stack_with_no_layer": -0.193}, "r2SCAN": {"vacuum_step_hafnia_less_silica_eV": -1.881, "slab_gap_eV": 4.05, "highest_filled_state_shares": {"O": 0.95, "Si": 0.01, "Hf": 0.01, "Tb": 0.02, "Y": 0.01}, "lowest_empty_state_shares": {"O": 0.42, "Si": 0.0, "Hf": 0.53, "Tb": 0.05, "Y": 0.0}, "threshold_shift_V": 0.591, "largest_force_left_eV_per_angstrom": 0.12, "dopants": {"Tb": {"effective_coordination_number": 5.26, "oxygen_bond_angstrom": 2.289, "share_of_its_oxygens_on_Si": 0.31, "share_of_its_oxygens_on_Hf": 0.79}, "Y": {"effective_coordination_number": 5.71, "oxygen_bond_angstrom": 2.291, "share_of_its_oxygens_on_Si": 0.64, "share_of_its_oxygens_on_Hf": 0.27}}, "Si_O_Si_bridges": 42, "oxygens_on_one_Si": 13, "O_O_bonds": 0}, "structure_from_the_learned_potentials": {"cell_angstrom": [10.5, 10.5, 29.0], "elements": "O Si O Si O O O Si Si Si Si O O O O O O O Si O O O O O O O O Si Si O O O Si Si Si Si O O O O O Si O Si Si O O Si O O O Si Si Si O O Si O O O O O O O O O O Si Si O O Si O O O Hf Hf O O O O Hf Hf O O Hf O O O Hf Hf O Hf O O O O O O Hf Hf Hf O Hf Hf O O O O O O O O O Hf Hf Hf O O O O Hf Hf O O O Hf O O Hf O Hf Hf O Hf O O O O Hf O O O O O Tb Tb O O O O O O Tb O O O Tb O Tb Y O Y Tb", "tags": "00011100100010000111001100100010110000110000111000011111110011111011111012211122112222122111112111222211121111111112222122222211112121212212222211111111111111111111", "positions_angstrom": [[5.39, 8.342, 5.755], [2.246, 3.444, 5.839], [2.34, 6.485, 7.823], [3.564, 8.966, 10.858], [9.091, 5.248, 10.585], [7.676, 5.032, 15.02], [1.194, 2.421, 5.121], [0.856, 8.887, 6.337], [7.801, 4.45, 10.012], [4.861, 2.137, 6.453], [2.404, 6.354, 6.194], [0.125, 1.775, 7.446], [9.552, 9.561, 10.516], [1.341, 10.381, 5.9], [5.27, 7.155, 8.07], [6.27, 3.005, 6.465], [5.158, 4.375, 8.314], [3.313, 3.687, 9.983], [2.044, 1.152, 10.933], [0.471, 8.34, 12.533], [3.773, 2.955, 5.546], [7.704, 4.504, 8.349], [9.386, 10.232, 13.241], [7.948, 0.478, 16.456], [3.962, 6.274, 5.825], [1.108, 8.76, 7.935], [2.454, 8.063, 10.048], [6.443, 4.4, 7.318], [5.823, 9.786, 6.368], [7.312, 9.922, 5.78], [7.336, 0.36, 10.075], [1.628, 7.661, 5.599], [5.454, 5.081, 12.074], [6.957, 1.747, 10.766], [0.986, 2.712, 8.426], [5.941, 8.342, 8.926], [6.418, 5.698, 6.326], [5.719, 9.681, 7.997], [2.45, 4.481, 13.178], [0.91, 0.397, 11.794], [4.353, 1.982, 8.004], [0.433, 1.247, 5.943], [5.031, 0.62, 5.895], [8.786, 10.09, 6.332], [10.304, 9.706, 11.979], [5.032, 8.589, 10.259], [3.416, 8.573, 12.413], [1.553, 7.498, 8.836], [9.752, 8.802, 6.069], [9.444, 0.815, 5.48], [1.853, 4.984, 5.504], [9.027, 1.509, 17.107], [0.11, 5.212, 10.03], [7.014, 6.45, 14.414], [3.275, 0.093, 10.721], [10.123, 2.976, 14.063], [2.733, 4.196, 11.501], [5.537, 2.331, 10.235], [0.121, 3.906, 9.073], [8.699, 10.322, 7.948], [7.52, 8.341, 9.296], [3.937, 5.477, 11.586], [6.014, 6.133, 13.165], [0.281, 6.668, 9.356], [1.526, 1.646, 9.502], [2.088, 3.343, 7.438], [1.348, 5.095, 11.086], [8.347, 9.768, 9.446], [4.56, 3.11, 9.163], [8.045, 2.894, 10.438], [6.949, 1.465, 12.389], [5.295, 6.881, 6.468], [7.54, 5.05, 17.914], [7.711, 0.437, 23.875], [7.383, 9.187, 22.061], [4.406, 5.999, 19.656], [0.068, 7.218, 18.309], [3.599, 10.345, 19.265], [10.152, 0.442, 23.824], [4.854, 9.194, 21.865], [6.097, 9.364, 17.845], [1.777, 0.186, 16.972], [1.021, 3.937, 22.35], [2.46, 3.936, 23.877], [4.902, 7.442, 23.823], [8.857, 5.687, 23.45], [8.865, 7.026, 19.282], [7.711, 3.937, 23.879], [2.134, 2.187, 22.062], [0.23, 1.999, 19.733], [6.702, 3.886, 16.495], [2.857, 5.921, 17.939], [5.834, 0.46, 16.549], [6.025, 0.578, 20.229], [2.461, 0.436, 23.876], [4.844, 4.443, 15.996], [6.098, 6.989, 15.682], [1.263, 9.034, 18.014], [7.383, 2.188, 22.063], [3.606, 5.686, 23.451], [3.606, 9.186, 23.45], [6.271, 3.939, 22.352], [9.061, 1.78, 18.721], [1.864, 4.145, 18.084], [2.106, 9.134, 19.851], [2.133, 9.187, 22.062], [3.739, 3.907, 19.362], [5.278, 6.532, 18.009], [8.656, 2.936, 16.402], [0.68, 3.904, 20.056], [1.506, 9.787, 15.252], [6.382, 3.921, 20.223], [3.751, 0.236, 16.525], [1.624, 2.036, 18.297], [5.184, 2.458, 19.664], [1.02, 0.437, 22.351], [8.857, 2.188, 23.452], [10.152, 3.942, 23.82], [10.106, 2.194, 21.866], [5.862, 2.238, 17.77], [7.712, 7.437, 23.876], [1.021, 7.437, 22.348], [8.856, 9.187, 23.451], [2.461, 7.436, 23.874], [10.105, 9.196, 21.865], [10.105, 5.696, 21.865], [5.243, 9.272, 19.694], [0.976, 7.479, 20.17], [3.626, 7.805, 19.91], [4.198, 6.235, 16.308], [2.133, 5.686, 22.062], [5.315, 1.832, 13.582], [6.271, 7.437, 22.35], [0.986, 0.286, 20.303], [6.27, 0.437, 22.35], [3.289, 7.316, 14.921], [7.384, 5.686, 22.064], [10.152, 7.442, 23.821], [6.12, 7.395, 20.21], [3.606, 2.186, 23.452], [4.856, 2.193, 21.868], [4.901, 3.941, 23.823], [4.902, 0.439, 23.822], [4.855, 5.696, 21.867], [3.452, 1.267, 13.858], [3.555, 9.549, 14.429], [7.308, 7.396, 17.646], [0.465, 6.396, 14.56], [5.271, 3.627, 12.769], [5.643, 10.399, 14.639], [9.397, 7.799, 16.804], [10.438, 1.0, 16.512], [2.297, 2.524, 11.81], [10.032, 4.716, 15.529], [6.416, 2.256, 15.156], [6.49, 5.027, 10.796], [8.143, 7.504, 14.099], [1.786, 2.709, 14.116], [1.607, 3.787, 16.14], [8.54, 5.047, 19.847], [2.068, 6.71, 13.068], [0.113, 5.266, 17.844], [10.008, 8.365, 14.669], [8.573, 1.527, 14.183]]}, "structure_after_r2SCAN": {"cell_angstrom": [10.5, 10.5, 29.0], "elements": "O Si O Si O O O Si Si Si Si O O O O O O O Si O O O O O O O O Si Si O O O Si Si Si Si O O O O O Si O Si Si O O Si O O O Si Si Si O O Si O O O O O O O O O O Si Si O O Si O O O Hf Hf O O O O Hf Hf O O Hf O O O Hf Hf O Hf O O O O O O Hf Hf Hf O Hf Hf O O O O O O O O O Hf Hf Hf O O O O Hf Hf O O O Hf O O Hf O Hf Hf O Hf O O O O Hf O O O O O Tb Tb O O O O O O Tb O O O Tb O Tb Y O Y Tb", "tags": "00011100100010000111001100100010110000110000111000011111110011111011111012211122112222122111112111222211121111111112222122222211112121212212222211111111111111111111", "positions_angstrom": [[5.39, 8.342, 5.755], [2.246, 3.444, 5.839], [2.34, 6.485, 7.823], [3.574, 8.941, 10.829], [9.086, 5.23, 10.59], [7.61, 4.906, 14.893], [1.194, 2.421, 5.121], [0.856, 8.887, 6.337], [7.81, 4.424, 9.998], [4.861, 2.137, 6.453], [2.404, 6.354, 6.194], [0.125, 1.775, 7.446], [9.567, 9.524, 10.462], [1.341, 10.381, 5.9], [5.27, 7.155, 8.07], [6.27, 3.005, 6.465], [5.158, 4.375, 8.314], [3.306, 3.652, 9.967], [2.044, 1.11, 10.891], [0.468, 8.276, 12.452], [3.773, 2.955, 5.546], [7.704, 4.504, 8.349], [9.384, 10.154, 13.17], [7.942, 0.325, 16.293], [3.962, 6.274, 5.825], [1.108, 8.76, 7.935], [2.467, 8.053, 10.025], [6.443, 4.4, 7.318], [5.823, 9.786, 6.368], [7.312, 9.922, 5.78], [7.331, 0.324, 10.035], [1.628, 7.661, 5.599], [5.424, 5.012, 12.016], [6.968, 1.721, 10.699], [0.986, 2.712, 8.426], [5.941, 8.342, 8.926], [6.418, 5.698, 6.326], [5.719, 9.681, 7.997], [2.44, 4.404, 13.163], [0.912, 0.347, 11.748], [4.353, 1.982, 8.004], [0.433, 1.247, 5.943], [5.031, 0.62, 5.895], [8.786, 10.09, 6.332], [10.312, 9.648, 11.918], [5.052, 8.586, 10.263], [3.412, 8.497, 12.359], [1.553, 7.498, 8.836], [9.752, 8.802, 6.069], [9.444, 0.815, 5.48], [1.853, 4.984, 5.504], [9.02, 1.368, 16.92], [0.104, 5.208, 10.03], [6.98, 6.349, 14.325], [3.288, 0.065, 10.698], [10.067, 2.956, 13.891], [2.72, 4.148, 11.484], [5.546, 2.312, 10.204], [0.121, 3.906, 9.073], [8.699, 10.322, 7.948], [7.523, 8.314, 9.274], [3.912, 5.429, 11.553], [5.975, 6.08, 13.081], [0.282, 6.667, 9.364], [1.532, 1.612, 9.466], [2.088, 3.343, 7.438], [1.337, 5.067, 11.085], [8.349, 9.736, 9.418], [4.561, 3.106, 9.149], [8.07, 2.861, 10.395], [6.956, 1.42, 12.312], [5.295, 6.881, 6.468], [7.495, 4.916, 17.769], [7.57, 0.264, 23.7], [7.242, 9.014, 21.887], [4.313, 5.828, 19.491], [-0.011, 7.081, 18.141], [3.468, 10.155, 19.033], [10.011, 0.269, 23.649], [4.713, 9.021, 21.69], [5.997, 9.23, 17.685], [1.766, 0.056, 16.87], [0.879, 3.764, 22.176], [2.319, 3.763, 23.702], [4.76, 7.269, 23.649], [8.716, 5.514, 23.276], [8.815, 6.885, 19.157], [7.57, 3.764, 23.704], [1.992, 2.014, 21.888], [0.138, 1.832, 19.575], [6.656, 3.747, 16.369], [2.78, 5.771, 17.796], [5.819, 0.348, 16.403], [5.882, 0.404, 20.063], [2.32, 0.263, 23.702], [4.799, 4.285, 15.866], [6.044, 6.872, 15.577], [1.183, 8.882, 17.861], [7.242, 2.016, 21.888], [3.464, 5.514, 23.277], [3.465, 9.013, 23.275], [6.129, 3.766, 22.177], [9.008, 1.583, 18.536], [1.762, 4.011, 17.942], [2.006, 8.954, 19.701], [1.992, 9.014, 21.887], [3.639, 3.739, 19.191], [5.205, 6.354, 17.863], [8.614, 2.797, 16.24], [0.535, 3.751, 19.905], [1.498, 9.655, 15.17], [6.267, 3.761, 20.055], [3.726, 0.216, 16.401], [1.54, 1.904, 18.166], [5.083, 2.302, 19.489], [0.879, 0.264, 22.176], [8.716, 2.015, 23.277], [10.011, 3.77, 23.646], [9.965, 2.021, 21.692], [5.84, 2.104, 17.636], [7.57, 7.264, 23.701], [0.88, 7.264, 22.174], [8.715, 9.014, 23.276], [2.32, 7.263, 23.7], [9.964, 9.024, 21.69], [9.963, 5.523, 21.69], [5.12, 9.107, 19.51], [0.88, 7.306, 20.009], [3.528, 7.627, 19.747], [4.148, 6.072, 16.168], [1.992, 5.513, 21.887], [5.282, 1.731, 13.459], [6.129, 7.264, 22.176], [0.889, 0.119, 20.135], [6.129, 0.264, 22.175], [3.255, 7.211, 14.828], [7.242, 5.514, 21.89], [10.011, 7.269, 23.646], [6.025, 7.245, 20.034], [3.465, 2.013, 23.278], [4.714, 2.02, 21.693], [4.76, 3.768, 23.648], [4.761, 0.266, 23.648], [4.713, 5.523, 21.692], [3.43, 1.154, 13.704], [3.554, 9.443, 14.344], [7.236, 7.26, 17.559], [0.46, 6.365, 14.494], [5.24, 3.556, 12.706], [5.633, 10.292, 14.505], [9.311, 7.67, 16.669], [10.444, 0.917, 16.301], [2.268, 2.487, 11.757], [9.959, 4.666, 15.371], [6.372, 2.135, 15.038], [6.479, 4.962, 10.761], [8.138, 7.369, 14.015], [1.724, 2.581, 14.034], [1.532, 3.686, 16.016], [8.538, 4.871, 19.693], [2.042, 6.647, 13.003], [0.011, 5.124, 17.714], [9.964, 8.307, 14.582], [8.542, 1.472, 14.058]]}, "notes_on_the_results": {"known_limit": "Where our DFT code holds a lanthanide's 4f shell in the core, it uses pslibrary's PAW files with an added f projector. That projector was set by agreement with VASP, so a repeat in VASP isn't wholly independent. "}, "run_times": ["melt and quench of 2 cells with the learned potential PET-MAD, 64 runs (164 atoms): 2,499 to 4,549 s each on 4 vCPUs (AMD EPYC, Intel Xeon).", "r²SCAN relaxation in our DFT code, 127 runs (164 atoms): 147 to 1,082 s each on 16 vCPUs (AMD EPYC, Intel Xeon).", "HSE06 single point in our DFT code, 4 runs (164 atoms): 562 to 1,181 s each on 16 vCPUs (AMD EPYC, Intel Xeon)."]}